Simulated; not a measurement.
{"material": "amorphous Al₅₄La₃₁Si₁₅ oxide", "nominal_atomic_percent": {"Al": 20.97, "La": 12.04, "O": 61.17, "Si": 5.83}, "how_its_cells_were_made": "The learned potential PET-MAD-S 1.6 cooled 6 melts of about 101 atoms (starting temperature 3400 to 3900 K) at 75 to 86 K/ps, with its pressure corrected to DFT's, to 45% of their starting temperature, and then to 300 K in a few ps. VASP, in r²SCAN+rVV10 without spin, then relaxed each glass's atoms and volume at 0 K. Springs kept the hot anions from pairing. So fast a quench leaves more disorder than a real glass has, and the composition may really crystallise or unmix.", "cell": "Number 2 of 6. One cell's values scatter about the glass's.", "atoms_in_the_cell": {"Al": 22, "La": 12, "O": 63, "Si": 6}, "structure": {"method": "A learned potential's quench, last relaxed in r²SCAN+rVV10 by our DFT code.", "cubic_cell_side_angstrom": 11.102, "positions_angstrom": {"Al": [[2.79, 2.3, 8.11], [8.98, 4.01, 1.66], [3.99, 6.97, 6.24], [10.98, 9.34, 3.12], [8.1, 2.24, 4.32], [7.27, 10.12, 6.96], [9.58, 1.41, 0.42], [10.38, 7.87, 8.06], [6.2, 8.39, 4.76], [0.28, 4.18, 7.62], [1.58, 5.9, 5.49], [6.61, 4.49, 0.12], [9.21, 3.63, 9.57], [8.09, 10.32, 3.84], [0.25, 6.37, 2.52], [4.15, 5.36, 10.09], [2.9, 5.84, 1.84], [1.33, 9.7, 6.05], [4.1, 10.31, 7.43], [10.8, 0.6, 4.7], [8.47, 3.99, 6.48], [8.2, 10.41, 0.88]], "La": [[6.84, 6.33, 7.95], [0.49, 8.85, 10.96], [0.17, 3.58, 3.8], [10.67, 0.28, 8.31], [3.04, 8.67, 3.24], [6.33, 1.88, 7.91], [3.5, 0.36, 10.57], [6.16, 7.87, 1.41], [1.43, 3.63, 11.01], [4.95, 0.75, 3.86], [6.08, 4.98, 3.61], [9.15, 6.9, 4.89]], "O": [[2.24, 4.24, 5.22], [3.53, 4.91, 0.54], [8.26, 0.32, 7.54], [8.07, 3.54, 3.13], [7.19, 8.86, 8.18], [5.89, 1.36, 10.13], [4.27, 9.49, 9.01], [4.06, 9.03, 0.48], [1.87, 1.45, 1.05], [8.36, 4.1, 11.07], [7.39, 9.46, 10.79], [9.84, 10.43, 3.91], [3.07, 9.77, 6.15], [4.9, 7.02, 10.06], [5.24, 9.39, 3.72], [3.16, 7.18, 7.71], [4.54, 3.14, 4.39], [0.98, 9.12, 4.43], [4.28, 6.56, 2.66], [7.38, 2.76, 5.83], [5.25, 0.67, 1.48], [1.5, 4.78, 2.24], [2.43, 7.75, 9.97], [0.28, 6.05, 4.35], [7.81, 1.07, 0.84], [9.65, 1.93, 9.85], [10.19, 2.7, 1.43], [4.61, 5.3, 5.91], [9.13, 7.1, 7.15], [7.66, 5.37, 5.75], [9.75, 1.95, 4.72], [6.98, 7.19, 3.76], [5.67, 10.87, 6.75], [1.69, 7.2, 1.75], [6.08, 3.12, 1.07], [2.55, 5.24, 9.3], [7.63, 9.38, 5.31], [9.86, 10.78, 0.56], [8.08, 3.86, 8.22], [0.25, 8.99, 7.2], [2.75, 7.08, 5.04], [1.14, 5.73, 7.2], [2.99, 2.56, 9.84], [1.19, 10.63, 9.85], [1.12, 2.63, 7.74], [0.38, 7.06, 9.13], [3.96, 3.03, 6.99], [7.86, 7.05, 9.89], [6.71, 5.68, 1.39], [3.53, 0.71, 8.13], [9.61, 9.0, 9.29], [10.2, 4.15, 6.28], [0.81, 1.23, 3.48], [3.04, 0.0, 2.99], [7.76, 9.57, 2.32], [5.71, 4.62, 9.69], [10.34, 7.87, 2.53], [5.53, 7.77, 6.22], [0.97, 10.14, 1.96], [10.75, 4.34, 9.27], [0.55, 0.21, 6.12], [7.32, 0.76, 3.88], [9.99, 5.25, 2.31]], "Si": [[3.94, 8.33, 10.1], [8.02, 8.61, 9.56], [1.66, 0.5, 2.31], [3.8, 3.89, 5.63], [6.23, 1.59, 0.6], [1.93, 6.62, 8.64]]}}, "density": {"method": "The volume that VASP's r²SCAN+rVV10 gave after the learned potential's quench.", "known_error": "It was 4% from the measured density (root mean square) in 45 oxide glasses and dense films.", "g_per_cm3": 4.17}, "thermal_conductivity": {"method": "Calculated by the harmonic theory of Allen and Feldman, in r²SCAN+rVV10 without spin, by our plane-wave PAW DFT code. That relaxed the cell's atoms again at its volume, to 0.003 eV/Å, and found its force constants by perturbation theory, at 500 eV and Γ. They were interpolated to 4×4×4 wavevectors, with the long-ranged forces of the Born charges. A mode's diffusivity sums its couplings to the others by the heat flux, and we gave that sum's delta function a Gaussian's standard deviation of 1.2 meV, which is four spacings of the lower half of the modes. The modes have Bose–Einstein statistics, and the structure is frozen at every temperature. Anharmonicity, the long free paths of sound waves, any electrons' heat and a film's interfaces are left out.", "known_error": "It usually reads low, and it failed its check on films. For about 55 bulk oxide glasses at room temperature, it gave a median 0.8 of the measured value, and 0.65 to 1.1 for eight in ten. About a quarter of those were measured as diffusivities, which we multiplied by our own heat capacities. For 19 oxide and nitride films the median was 0.8 too, but that range was 0.5 to 1.6, and it predicted the changes between one laboratory's films no better than assuming none. In–Zn and In–Ga–Zn oxides read 0.45 to 0.75, and no oxide of Hf or Zr could be checked. Other temperatures are nearly unchecked, and the cold values can be much lower still, as Si₃N₄'s was at 100 K.", "at_300_k_w_per_m_k": 0.807, "along_x_y_and_z_at_300_k_w_per_m_k": [0.795, 0.834, 0.791], "by_temperature_w_per_m_k": {"100 K": 0.39, "150 K": 0.551, "200 K": 0.666, "250 K": 0.748, "300 K": 0.807, "400 K": 0.882, "500 K": 0.926, "600 K": 0.953}}, "dielectric_response": {"method": "Perturbation theory in r²SCAN+rVV10 by our DFT code, on a shifted 2×2×2 mesh, with the ions' part from the harmonic modes at Γ. One soft mode can dominate that part in a cell.", "known_error": "These weren't themselves checked against measurements. In 356 oxide cells both constants were a median 2% above those of a method in VASP, whose static constant erred by about 25% against measured oxides. That one was 1.6 to 1.8 times too high for five of nine films with much La or Zr, and only 0.4 to 0.6 of the four highest measured constants, those of Nb₂O₅, SrTa₂O₆, LaLuO₃ and a bismuth borate.", "electronic_dielectric_constant": 3.15, "static_dielectric_constant": 12.7, "mean_born_charges_e": {"Al": 2.64, "La": 3.96, "O": -1.99, "Si": 3.24}}, "run_times": ["r²SCAN+rVV10 relaxation, perturbation theory with a field and Allen–Feldman sums in our DFT code (103 atoms): 455 s on 16 vCPUs (AMD EPYC)."]}